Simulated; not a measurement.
{"formula": "Al4CON2", "space_group": "I-42m", "property": "electronic permittivity and Born charges", "method": {"name": "HSE06 perturbation theory, with the ions held, on the structure from r²SCAN", "program": "dft", "known_error": "In our tests of HSE06 on 19 crystals without moments, the electronic permittivity was typically 2% from the measured one, and at worst 35% too low."}, "notes": ["The indices and the reflectance, at normal incidence, hold well below the gap and above the vibrations, and the polarisability is by Clausius and Mossotti's relation. A single permittivity is a mean over directions, and the single index and the reflectance follow from the mean electronic permittivity. The principal indices are listed lowest first, and the birefringence is their spread.", "Tensors have x along a and y in the plane of a and b, and a Born tensor is that of the atom at its site's listed position, with a row for each direction of the field.", "The structure's stability wasn't tested in HSE06.", "The remaining notes are on the crystal's structure and ground state.", "The gap in r²SCAN is typically 20 to 30% too narrow, by our tests."], "values": {"electronic_permittivity": 4.53, "refractive_index": 2.13, "principal_refractive_indices": [2.119, 2.134, 2.134], "birefringence": 0.015, "reflectance_below_the_gap": 0.13, "electronic_polarisability_Å3_per_formula_unit": 11.1, "electronic_permittivity_tensor": [[4.55, 0, 0], [0, 4.55, 0], [0, 0, 4.49]], "born_charges_e": [{"site": "Al", "mean": 2.57, "tensor": [[2.57, -0.02, 0.12], [-0.02, 2.57, 0.12], [0.19, 0.19, 2.57]]}, {"site": "C", "mean": -2.54, "tensor": [[-2.5, 0, 0], [0, -2.5, 0], [0, 0, -2.63]]}, {"site": "O", "mean": -2.52, "tensor": [[-2.58, 0, 0], [0, -2.58, 0], [0, 0, -2.39]]}, {"site": "N", "mean": -2.62, "tensor": [[-2.61, -0.06, 0], [0.06, -2.61, 0], [0, 0, -2.63]]}]}, "structure": {"cell": {"a": 4.391, "c": 8.96}, "sites": [["Al", "8i", 0.2441, 0.2441, 0.1277], ["C", "2a", 0, 0, 0], ["O", "2b", 0, 0, 0.5], ["N", "4d", 0, 0.5, 0.25]], "relaxed_in": "r²SCAN", "starting_structure": "a calculated one from the Alexandria database"}, "ground_state": {"method": "r²SCAN", "program": "dft", "energy_above_hull_meV_per_atom": 72, "magnetic_order": "none"}, "notes_on_the_results": {"notes": ["The field's first k-mesh was too coarse, so HSE06's response is from a finer one."]}, "run_times": {"this_property": ["HSE06 single point (8 atoms, 32 k-points): 8 s on 16 vCPUs (AMD EPYC).", "HSE06 DFPT permittivity and Born charges with their ground state (8 atoms, 32 k-points): 94 s on 16 vCPUs (AMD EPYC).", "HSE06 DFPT permittivity and Born charges with their ground state (8 atoms, 147 k-points, 320-point k-mesh for the field's response in a reduced basis, 1,680-point k-mesh for the sum of the electric susceptibility, 3×3×3 k-mesh for the exact exchange in that response): 23 min on 32 vCPUs (Intel Xeon).", "Together these used 13 vCPU-hours."]}}